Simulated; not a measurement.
{"formula": "Ba2BiSbO6", "space_group": "R-3", "property": "point defect", "of": {"defect": "interstitial H"}, "method": {"name": "r²SCAN supercell at one k-point, searched from several starting structures in PBEsol, relaxed in VASP, given its energies by single points in our DFT code, corrected for its size, and set against HSE06's band edges", "program": "VASP 6.6.1 for the supercells' structures, with our DFT code for their energies, our DFT code for the band edges and the permittivity, and pydefect 0.10.1 for the correction", "known_error": "Hydrogen's levels were 0.07 eV from measured ones on average in eight semiconductors; formation energies were 0.5 eV off for Schottky and Frenkel pairs, nearly all in halides, and a like calculation of neutral oxygen vacancies was 0.8 eV off. All those tests but the oxygen vacancies' had VASP's energies for the supercells, and not our DFT code's. The cells weren't relaxed again in our DFT code, which would usually change the energies only slightly."}, "notes": ["Charges from +1 to −1 were calculated, in a supercell of 60 atoms whose images lie 10.4 Å apart. There, at one mean-value k-point, away from Γ, VASP relaxed ten defect structures with PBEsol, and then, with r²SCAN, the best at each charge that the defect held. A relaxation stops, often at its first step in the second functional, once it is predicted to gain under 4 meV more in the first or 8 meV in the second, and that gain is counted. One that runs out of steps may have up to 50 meV left. The size correction (after Kumagai and Oba) uses a static permittivity of 29 to 35 by axis.", "Only its likeliest places were calculated, so a lower one may have been missed. Only the nearest neighbours are listed, so longer bonds may be left out. In such a compound of Bi, HSE06's gap may be too wide as well as too narrow, and the levels' depths err with it. The edges' error also passes into the formation energies of charged states, and of those with a shallow or localised carrier.", "The remaining notes are on the crystal's structure and ground state.", "With spin–orbit coupling a gap in r²SCAN is usually too narrow, so it needn't be nearer the real one than the gap without."], "structure": {"cell": {"a": 6.08, "c": 14.73}, "sites": [["Ba", "6c", 0, 0, 0.251], ["Bi", "3a", 0, 0, 0], ["Sb", "3b", 0, 0, 0.5], ["O", "18f", 0.027, 0.4679, 0.2448]], "relaxed_in": "r²SCAN", "starting_structure": "a measured one from the Crystallography Open Database"}, "values": {"host_band_gap_eV": 2.87, "stable_charges": [1, -1], "transition_levels": [{"charges": "+1/-1", "above_valence_band_eV": 2.34, "below_conduction_band_eV": 0.53}], "formation_energy_with_fermi_level_at_valence_band_top_eV": {"+1": -0.41, "-1": 4.26}, "formation_energy_with_fermi_level_in_mid_gap_eV": 1.02, "growth_for_these_energies": {"favours_the_defect": "most", "chemical_potentials_from_elements_at_0_K_eV": {"H": -0.71}, "in_equilibrium_with": ["H₂ gas at 1000 K and 1 bar"]}}, "ground_state": {"method": "r²SCAN", "program": "our DFT code", "energy_above_hull_meV_per_atom": 0, "magnetic_order": "none"}, "notes_on_the_results": {"notes": ["Aligned by the mean electrostatic potential, HSE06's valence-band top lies 0.41 eV below r²SCAN's, and its conduction-band bottom 0.14 eV above r²SCAN's, whose gap is 2.31 eV with the supercell's settings. These values leave out spin–orbit coupling, which narrows the ground state's gap by 0.27 eV. Unless it is said below, a deep level stays put while those edges move, so its depth changes by that edge's shift.", "The formation energies and levels are from single points in our DFT code with r²SCAN, at the same k-point, on the structures that VASP relaxed: the perfect cell's and the defect's at charges of +1, 0 and −1. The elements' energies are our DFT code's too, as the chemical potentials are. The structures, the spins and the orbitals that decide which states count are VASP's. So are r²SCAN's own gap and band edges above.", "The level (+1/−1) takes more than one electron at once (negative U), and there the charge 0 lies 0.52 eV higher by a hydrogen-like estimate.", "At a charge of +1, it has 1 O at 0.98 Å. At a charge of −1, it has 1 Bi at 1.92 Å, 1 O at 2.34 Å and 2 Ba at 2.46 Å.", "H₂ is taken as no richer than at 1000 K and 1 bar, and all else is at 0 K. Steam and hydrogen's other gaseous compounds are counted only as solids at 0 K, so in a crystal that hydrogen reduces easily the true formation energy is higher. With the Fermi level less than 0.41 eV above the valence-band top its energy is below zero, so it would form until it had pushed the Fermi level back.", "The remaining notes are on the crystal's structure and ground state.", "Without spin–orbit coupling, a wide gap in r²SCAN of an oxide of Bi is typically within about 10% of the measured edge of absorption."]}, "run_times": {"this_property": ["Our DFT code, r²SCAN single point (10 atoms, 4×4×4 k-mesh): 6 s on 4 vCPUs (AMD EPYC).", "Our DFT code, HSE06 single point with band energies (10 atoms, 4×4×4 k-mesh, bands at 2 k-points): 34 s on 16 vCPUs (AMD EPYC).", "Our DFT code, r²SCAN single point with band energies (10 atoms, 5×5×5 k-mesh, bands at 4 k-points): 9 s on 4 vCPUs (AMD EPYC).", "Our DFT code, r²SCAN DFPT Γ-point phonons, permittivity and Born charges with their ground state (10 atoms, 4×4×4 k-mesh, further k-points of its own for the field's response): 26 s on 16 vCPUs (AMD EPYC).", "pydefect, finite-size charge corrections, 12 runs: 2 to 3 s each on 4 vCPUs (AMD EPYC), summing to 26 s.", "Our DFT code, r²SCAN single point, 4 runs (1 k-point): from 28 s (60 atoms) to 74 s (61 atoms, spin-polarised) on 4 vCPUs (Intel Xeon), summing to 2.9 min.", "Its runs, timed or not, include those on the perfect crystal, and any on an element, but not those behind its hull of competing phases."]}}